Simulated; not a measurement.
{"formula": "Ge", "space_group": "Fd-3m", "property": "sound speeds, the Debye temperature, and rough estimates of the thermal conductivity", "method": {"name": "Christoffel's equation for sound, starting from the crystal as relaxed in optB88-vdW", "program": "VASP 6.6.1", "run_in": "optB88-vdW", "by_quantity": ["Debye temperature, longitudinal speed of sound, transverse speed of sound: optB88-vdW, from the elastic constants"], "in_general": "The elastic constants, from strained cells in the ground state's own method, give the speeds and the Debye temperature. Cahill's model gives the conductivity of a glass, and Slack's formula a rough one for the crystal, with no scattering calculated and the anharmonicity guessed from Poisson's ratio. In our test on 51 measured crystals, with r²SCAN's elastic constants, Slack's was typically off by a factor of 2.6, either way. The ground state's own program gives the stresses. Our own scripts fit the elastic constants to them, and apply the published formulas."}, "values": {"longitudinal_sound_speed_of_a_polycrystal_in_km/s": 4.85, "shear_sound_speed_of_a_polycrystal_in_km/s": 2.98, "Debye_mean_of_the_sound_speeds_in_km/s": 3.27, "highest_sound_speed_in_any_direction_in_km/s": 5.13, "lowest_sound_speed_in_any_direction_in_km/s": 2.55, "acoustic_impedance_of_a_polycrystal_in_MRayl": 24.6, "Debye_temperature_from_the_elastic_constants_in_K": 339, "least_lattice_thermal_conductivity_at_300_K_by_Cahill's_model_in_W/(m_K)": 0.68, "lattice_thermal_conductivity_at_300_K_by_Slack's_formula_in_W/(m_K)": null}, "structure": {"origin_choice": 2, "cell": {"a": 5.75}, "sites": [["Ge", "8a", 0.125, 0.125, 0.125]], "relaxed_in": "optB88-vdW", "starting_structure": "a measured one from the Crystallography Open Database"}, "notes_on_the_results": {"notes": ["Sound, from the elastic constants by VASP's optB88-vdW: in a polycrystal 4.85 km/s lengthwise and 2.98 in shear, from a bulk modulus of 59.3 GPa, a shear modulus of 45.1 GPa and a density of 5.08 g/cm³. Its acoustic impedance is 24.6 MRayl.", "The three waves' speeds in km/s are 4.51, 3.31 and 3.31 along a. Over all directions they range from 2.55 to 5.13.", "Debye temperature: 339 K, from a mean speed of 3.27 km/s, which is over the single crystal's directions and weights the slowest waves most.", "Cahill's model gives 0.68 W/(m K) at 300 K for the conductivity that its lattice would have as a glass, which is roughly the least that it could have.", "In optB88-vdW it is a metal, whose electrons carry and scatter heat, so Slack's estimate is left out."]}, "run_times": {"this_calculation": ["The learned potential PET-OMat, finite-difference Hessian to precondition DFT's relaxation, 2 runs (2 atoms): 7 s each on 4 vCPUs (AMD EPYC).", "VASP, optB88-vdW relaxation in a fixed cell for the elastic constants, 2 runs (2 atoms, 20×20×20 k-mesh): 2.4 min (2 steps) and 3.4 min (3 steps) on 16 vCPUs.", "Together these used 94 vCPU-minutes."]}}